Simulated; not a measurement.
{"formula": "Pd3CrO6", "space_group": "Cmmm", "property": "electric field gradients and quadrupole couplings", "method": {"name": "r²SCAN", "program": "dft", "known_error": "In our tests on 74 crystals, none a known magnet or with a U, 83 quadrupole couplings lay typically 10% from the measured ones, but small ones can be far off, and in four salts with nearly degenerate d orbitals Fe's Mössbauer splittings were mostly 1.6 to 3 times too large."}, "notes": ["The gradients are for atoms at rest. Vzz is the tensor's principal value of largest size. A coupling is the size of eQVzz/h, for the isotope's tabulated quadrupole moment Q (Stone, IAEA, INDC(NDS)-0833, 2021). A site's number counts its element's sites in the structure's order.", "The remaining notes are on the crystal's structure and ground state.", "Without a U, r²SCAN can turn an insulating oxide or halide with moments into a metal.", "r²SCAN can give a metal moments that are too large, or that the real one lacks, and can choose the wrong order."], "caution": "Some of these results are doubtful; see the notes after them.", "structure": {"cell": {"a": 7.207, "b": 9.905, "c": 3.09}, "sites": [["Pd", "2a", 0, 0, 0], ["Pd", "4f", 0.25, 0.25, 0.5], ["Cr", "2b", 0.5, 0, 0], ["O", "4j", 0, 0.3689, 0.5], ["O", "8p", 0.212, 0.1236, 0]], "relaxed_in": "r²SCAN", "starting_structure": "a calculated one from the Alexandria database"}, "values": {"sites": {"Pd1": {"Vzz_1e21_V_per_m2": null}, "Pd2": {"Vzz_1e21_V_per_m2": null}, "Cr": {"Vzz_1e21_V_per_m2": 8.57, "asymmetry": 0.34, "isotope": "53Cr", "quadrupole_coupling_size_MHz": 31.1, "highest_NQR_line_MHz": 15.8}, "O1": {"Vzz_1e21_V_per_m2": 7.51, "asymmetry": 0.69, "isotope": "17O", "quadrupole_coupling_size_MHz": 4.65, "highest_NQR_line_MHz": 1.29}, "O2": {"Vzz_1e21_V_per_m2": -8.11, "asymmetry": 0.09, "isotope": "17O", "quadrupole_coupling_size_MHz": 5.02, "highest_NQR_line_MHz": 1.5}}}, "ground_state": {"method": "r²SCAN", "program": "dft", "energy_above_hull_meV_per_atom": 132, "magnetic_order": "antiferromagnetic"}, "notes_on_the_results": {"notes": ["In 10²¹ V/m², Vzz comes out as −5.1 (asymmetry 0.67) at Pd1 and −3.56 (asymmetry 0.52) at Pd2. That isn't given as a value, since it's what is left of large parts that cancel, on which our codes have disagreed.", "By Löwdin's projections, O1's p orbital along the axis of Vzz holds 1.50 electrons, and the two across it 1.69 each on average; O2's p orbital along the axis of Vzz holds 1.76 electrons, and the two across it 1.56 each on average. These counts move charge from anions to cations, so they compare only between sites with like neighbours, and to about 0.03 electron. In our tests an imbalance of under 0.2 electron followed the gradient poorly.", "At Cr, a coarser mesh of k-points may change the gradient by up to a quarter, or by 0.04 × 10²¹ V/m² where it is small.", "The gradients are those of the magnetic state, whose order, uneven filling of the orbitals or slight distortion can give a site a gradient or an asymmetry that the structure's symmetry forbids. Where it makes a site's atoms differ, the largest is given. Vzz runs from −4.82 to +7.51 at O1 and from −8.11 to −6.96 at O2. An NQR line leaves out the hyperfine field of that order, which would split it.", "The remaining notes are on the crystal's structure and ground state.", "In its magnetic order, a distortion shifts atoms by up to 0.04 Å, which is averaged out in the structure that is given."]}, "run_times": {"this_property": ["r²SCAN single point with electric field gradients, 2 runs (20 atoms, spin-polarised): 62 s (384 k-points) and 2.0 min (900 k-points) on 16 vCPUs (AMD EPYC).", "r²SCAN single point (20 atoms, 384 k-points, spin-polarised): 88 s on 16 vCPUs (AMD EPYC).", "Together these used 72 vCPU-minutes."]}}